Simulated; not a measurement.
{"formula": "LiRhGa2", "space_group": "Fm-3m", "property": "Bader charges", "method": {"name": "r²SCAN, with Bader's analysis of the density", "program": "our DFT code", "known_error": "In our tests on over 100 crystals, our DFT code's and VASP's mean charges of an element differed by 0.01 e in the median, and by about 0.3 e at most, in perchlorates, where our DFT code's match a calculation with all the electrons."}, "notes": ["A Bader charge is not an oxidation state: in a salt it's usually smaller, and in an alloy it also counts how the atoms share the space.", "Our own script averages the atoms' charges, and gives any maximum of the density on a bond between two like atoms of a non-metal or metalloid to those atoms.", "Electrons between the atoms, as in an electride, count as an atom's unless the density has a maximum there."], "values": {"mean_charges_e": {"Li": 0.85, "Rh": -1.21, "Ga": 0.18}, "mean_basin_volumes_Å3": {"Li": 3.1, "Rh": 20.6, "Ga": 15.3}}, "structure": {"cell": {"a": 6.007}, "sites": [["Li", "4a", 0, 0, 0], ["Rh", "4b", 0.5, 0.5, 0.5], ["Ga", "8c", 0.25, 0.25, 0.25]], "relaxed_in": "r²SCAN", "starting_structure": "a measured one from the Crystallography Open Database"}, "ground_state": {"method": "r²SCAN", "program": "our DFT code", "energy_above_hull_meV_per_atom": 0, "magnetic_order": "none"}, "run_times": {"this_property": ["Our DFT code, r²SCAN single point with Bader charges (4 atoms, 16×16×16 k-mesh): 10 s on 4 vCPUs (AMD EPYC)."]}}